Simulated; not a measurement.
{"material": "amorphous Si₈₃Zr₁₇ oxynitride with 16% N", "nominal_atomic_percent": {"N": 10.39, "O": 54.55, "Si": 29.1, "Zr": 5.96}, "how_its_cells_were_made": "The learned potential PET-MAD-S 1.6 cooled 6 melts of about 98 atoms (starting temperature 4000 to 4500 K) at 88 to 99 K/ps, with its pressure corrected to DFT's, to 45% of their starting temperature, and then to 300 K in a few ps. VASP, in r²SCAN+rVV10 without spin, then relaxed each glass's atoms and volume at 0 K. Springs kept the hot anions from pairing. So fast a quench leaves more disorder than a real glass has, and the composition may really crystallise or unmix.", "cell": "Number 2 of 6. One cell's values scatter about the glass's.", "atoms_in_the_cell": {"N": 10, "O": 53, "Si": 28, "Zr": 6}, "structure": {"method": "A learned potential's quench, last relaxed in r²SCAN+rVV10 by our DFT code.", "cubic_cell_side_angstrom": 11.013, "positions_angstrom": {"N": [[9.74, 6.36, 5.56], [1.79, 2.25, 3.23], [2.63, 3.5, 10.15], [0.24, 2.25, 5.65], [9.51, 3.84, 2.42], [3.38, 9.1, 6.52], [9.04, 4.07, 4.89], [4.44, 8.27, 2.11], [8.45, 2.07, 6.57], [10.7, 10.19, 2.65]], "O": [[5.25, 10.8, 8.21], [5.91, 8.68, 4.37], [1.59, 1.01, 10.27], [7.19, 10.84, 5.23], [7.11, 9.45, 9.88], [2.69, 10.39, 8.67], [1.4, 10.79, 5.29], [4.54, 8.43, 8.78], [6.36, 3.76, 0.62], [7.18, 4.75, 6.58], [8.38, 7.07, 10.19], [8.97, 9.31, 0.66], [3.17, 1.59, 1.3], [2.01, 5.77, 0.36], [7.26, 0.58, 0.77], [3.47, 6.18, 9.2], [3.56, 7.36, 4.51], [4.77, 3.7, 8.15], [6.83, 7.86, 1.03], [10.0, 4.28, 7.15], [2.55, 2.0, 7.99], [0.31, 3.77, 0.4], [8.13, 8.5, 5.91], [6.83, 3.48, 3.18], [6.83, 2.12, 9.44], [4.46, 6.63, 6.83], [6.21, 6.51, 8.79], [3.73, 0.61, 6.0], [8.74, 6.21, 7.82], [5.97, 5.81, 2.43], [4.61, 10.24, 0.18], [3.53, 9.92, 3.99], [0.47, 0.45, 7.73], [8.53, 1.55, 3.82], [2.89, 8.18, 10.94], [10.34, 1.44, 1.31], [1.84, 6.69, 6.53], [10.51, 8.08, 7.41], [4.41, 1.67, 3.71], [7.58, 4.5, 9.38], [9.8, 0.01, 5.67], [10.58, 8.73, 4.87], [2.35, 10.09, 1.57], [8.85, 2.96, 10.95], [10.17, 7.27, 2.8], [2.98, 3.09, 5.43], [4.27, 3.77, 2.28], [0.95, 4.57, 4.44], [0.66, 5.29, 9.19], [5.6, 2.4, 5.94], [4.7, 6.32, 0.34], [8.38, 9.33, 3.42], [4.21, 1.7, 9.91]], "Si": [[10.07, 8.8, 3.33], [3.24, 7.41, 6.11], [1.79, 0.69, 8.64], [3.23, 6.63, 10.74], [4.71, 6.87, 8.4], [7.72, 6.11, 9.07], [1.35, 4.59, 10.47], [2.85, 1.94, 10.8], [3.62, 2.92, 8.85], [3.41, 2.43, 2.69], [7.36, 3.28, 10.46], [9.79, 3.03, 6.1], [10.03, 3.05, 1.03], [7.83, 8.45, 10.91], [0.24, 0.58, 6.11], [8.42, 0.87, 5.39], [4.2, 1.99, 5.3], [2.96, 10.34, 5.44], [4.04, 9.75, 8.01], [5.52, 7.08, 1.5], [7.35, 9.3, 4.74], [4.38, 8.56, 3.76], [3.57, 9.26, 0.94], [8.71, 5.25, 6.38], [5.84, 4.21, 2.12], [1.49, 3.05, 4.7], [9.69, 8.03, 6.01], [8.39, 3.22, 3.54]], "Zr": [[0.18, 6.2, 7.49], [6.63, 3.08, 7.44], [8.8, 10.95, 1.75], [6.02, 0.09, 10.11], [10.36, 5.43, 3.68], [1.08, 0.44, 2.13]]}}, "density": {"method": "The volume that VASP's r²SCAN+rVV10 gave after the learned potential's quench.", "known_error": "It was 4% from the measured density (root mean square) in 45 oxide glasses and dense films.", "g_per_cm3": 2.89}, "thermal_conductivity": {"method": "Calculated by the harmonic theory of Allen and Feldman, in r²SCAN+rVV10 without spin, by our plane-wave PAW DFT code. That relaxed the cell's atoms again at its volume, to 0.003 eV/Å, and found its force constants by perturbation theory, at 500 eV and Γ. They were interpolated to 4×4×4 wavevectors, with the long-ranged forces of the Born charges. A mode's diffusivity sums its couplings to the others by the heat flux, and we gave that sum's delta function a Gaussian's standard deviation of 1.5 meV, which is four spacings of the lower half of the modes. The modes have Bose–Einstein statistics, and the structure is frozen at every temperature. Anharmonicity, the long free paths of sound waves, any electrons' heat and a film's interfaces are left out.", "known_error": "It usually reads low, and it failed its check on films. For about 55 bulk oxide glasses at room temperature, it gave a median 0.8 of the measured value, and 0.65 to 1.1 for eight in ten. About a quarter of those were measured as diffusivities, which we multiplied by our own heat capacities. For 19 oxide and nitride films the median was 0.8 too, but that range was 0.5 to 1.6, and it predicted the changes between one laboratory's films no better than assuming none. In–Zn and In–Ga–Zn oxides read 0.45 to 0.75, and no oxide of Hf or Zr could be checked. Other temperatures are nearly unchecked, and the cold values can be much lower still, as Si₃N₄'s was at 100 K.", "at_300_k_w_per_m_k": 0.801, "along_x_y_and_z_at_300_k_w_per_m_k": [0.767, 0.854, 0.782], "by_temperature_w_per_m_k": {"100 K": 0.397, "150 K": 0.553, "200 K": 0.661, "250 K": 0.74, "300 K": 0.801, "400 K": 0.885, "500 K": 0.939, "600 K": 0.974}}, "dielectric_response": {"method": "Perturbation theory in r²SCAN+rVV10 by our DFT code, on a shifted 2×2×2 mesh, with the ions' part from the harmonic modes at Γ. One soft mode can dominate that part in a cell.", "known_error": "These weren't themselves checked against measurements. In 356 oxide cells both constants were a median 2% above those of a method in VASP, whose static constant erred by about 25% against measured oxides. That one was 1.6 to 1.8 times too high for five of nine films with much La or Zr, and only 0.4 to 0.6 of the four highest measured constants, those of Nb₂O₅, SrTa₂O₆, LaLuO₃ and a bismuth borate.", "electronic_dielectric_constant": 2.79, "static_dielectric_constant": 6.31, "mean_born_charges_e": {"N": -2.18, "O": -1.83, "Si": 3.3, "Zr": 4.42}}, "run_times": ["r²SCAN+rVV10 relaxation, perturbation theory with a field and Allen–Feldman sums in our DFT code (97 atoms): 409 s on 16 vCPUs (AMD EPYC)."]}